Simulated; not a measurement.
{"formula": "Na3Ba3As2P", "space_group": "P-62m", "property": "band gap", "method": {"name": "HSE06, without phonons or spin–orbit coupling, but for the values that name the coupling", "program": "dft", "known_error": "In our tests on 150 semiconductors to which it gave 1 to 4 eV, HSE06 missed the measured gap by 0.3 eV on average, and was up to about 1 eV too narrow in ionic ones."}, "values": {"band_gap_eV": 1.42, "gap_type": "direct", "valence_top_at": "Γ", "conduction_bottom_at": "Γ", "least_direct_gap_eV": 1.42, "band_gap_with_spin_orbit_eV": 1.4}, "structure": {"cell": {"a": 8.016, "c": 4.739}, "sites": [["Na", "3f", 0.2387, 0, 0], ["Ba", "3g", 0.5903, 0, 0.5], ["As", "2c", "1/3", "2/3", 0], ["P", "1b", 0, 0, 0.5]], "relaxed_in": "r²SCAN+rVV10", "starting_structure": "a calculated one, made by putting other elements into a structure from the Materials Project or the Crystallography Open Database and relaxing it with the learned potential PET-OMat"}, "ground_state": {"method": "r²SCAN+rVV10", "program": "dft", "energy_above_hull_meV_per_atom": 5, "band_gap_eV": 1.17, "magnetic_order": "none"}, "notes_on_the_results": {"notes": ["The gap with spin–orbit coupling is HSE06's, less the 0.02 eV that the coupling takes from the gap in r²SCAN on this structure."]}, "run_times": {"this_property": ["HSE06 single point with band energies (9 atoms, 96 k-points, bands at 2 k-points): 29 s on 16 vCPUs (AMD EPYC).", "r²SCAN single point, 2 runs (9 atoms): 11 s (45 k-points) and 21 s (200 k-points) on 4 vCPUs (Intel Xeon).", "r²SCAN single point with band energies, 2 runs (9 atoms, 45 k-points): 5 s (bands at 3 k-points) and 17 s (bands at 49 k-points) on 4 vCPUs.", "r²SCAN+SOC single point with band energies (9 atoms, 45 k-points, with a search for the band edges over many further k-points): 35 s on 16 vCPUs (Intel Xeon).", "Together these used 21 vCPU-minutes.", "Of these, the runs added for a study of the band edges with spin–orbit coupling (methods run: r²SCAN, r²SCAN+SOC) used 13 vCPU-minutes.", "A calculation may also rest on runs that weren't added for it."]}}